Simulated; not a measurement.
{"formula": "Ti5Os4Be", "space_group": "P4/mmm", "property": "Bader charges", "method": {"name": "r²SCAN, with Bader's analysis of the density", "program": "our DFT code", "known_error": "In our tests on over 100 crystals, our DFT code's and VASP's mean charges of an element differed by 0.01 e in the median, and by about 0.3 e at most, in perchlorates, where our DFT code's match a calculation with all the electrons."}, "notes": ["Sites are numbered by element in the order of the structure's list, and are given only where an element's atoms differ by 0.05 e or more.", "A Bader charge is not an oxidation state: in a salt it's usually smaller, and in an alloy it also counts how the atoms share the space.", "Our own script averages the atoms' charges, and gives any maximum of the density on a bond between two like atoms of a non-metal or metalloid to those atoms.", "Electrons between the atoms, as in an electride, count as an atom's unless the density has a maximum there.", "The values leave out spin–orbit coupling."], "structure": {"cell": {"a": 3.073, "c": 15.088}, "sites": [["Ti", "1a", 0, 0, 0], ["Ti", "2g", 0, 0, 0.2041], ["Ti", "2g", 0, 0, 0.4071], ["Os", "2h", 0.5, 0.5, 0.1025], ["Os", "2h", 0.5, 0.5, 0.3079], ["Be", "1d", 0.5, 0.5, 0.5]], "relaxed_in": "r²SCAN", "starting_structure": "a calculated one from the Alexandria database"}, "values": {"mean_charges_e": {"Ti": 1.43, "Os": -1.67, "Be": -0.45}, "charges_of_unlike_sites_e": {"Ti1": 1.52, "Ti2": 1.53, "Ti3": 1.28, "Os1": -1.55, "Os2": -1.8}, "mean_basin_volumes_Å3": {"Ti": 9.2, "Os": 21.3, "Be": 11.6}}, "ground_state": {"method": "r²SCAN", "program": "our DFT code", "energy_above_hull_meV_per_atom": 13, "magnetic_order": "none"}, "run_times": {"this_property": ["Our DFT code, r²SCAN single point with Bader charges (10 atoms, 676 k-points): 39 s on 4 vCPUs (Intel Xeon)."]}}